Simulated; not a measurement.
{"formula": "CaAu8Zn4", "space_group": "I4/mmm", "property": "electric field gradients and quadrupole couplings", "method": {"name": "r²SCAN", "program": "dft", "known_error": "These runs use's own PAW data, which differ from the ground state's."}, "notes": ["The gradients are for atoms at rest. Vzz is the tensor's principal value of largest size. A coupling is the size of eQVzz/h, for the isotope's tabulated quadrupole moment Q (Stone, IAEA, INDC(NDS)-0833, 2021). A site's number counts its element's sites in the structure's order.", "Spin–orbit coupling is left out, which can move the gradients at and beside Au. In our tests it moved some heavy elements' by next to nothing, and Bi's in Bi₂Se₃ by over half."], "caution": "Some of these results are doubtful; see the notes after them.", "structure": {"cell": {"a": 9.168, "c": 5.398}, "sites": [["Ca", "2a", 0, 0, 0], ["Au", "8i", 0.3327, 0, 0], ["Au", "8j", 0.2798, 0.5, 0], ["Zn", "8f", 0.25, 0.25, 0.25]], "relaxed_in": "r²SCAN", "starting_structure": "a calculated one from the Open Quantum Materials Database"}, "values": {"sites": {"Ca": {"Vzz_1e21_V_per_m2": 1.22, "asymmetry": 0.0, "isotope": "43Ca", "quadrupole_coupling_size_MHz": 1.2, "highest_NQR_line_MHz": 0.258}, "Au1": {"Vzz_1e21_V_per_m2": 11.3, "asymmetry": 0.13, "Vzz_axis": "at right angles to c (along its bonds to Au and Ca)", "isotope": "197Au", "quadrupole_coupling_size_MHz": 149, "highest_NQR_line_MHz": 74.8}, "Au2": {"Vzz_1e21_V_per_m2": -8.9, "asymmetry": 0.47, "Vzz_axis": "at right angles to c", "isotope": "197Au", "quadrupole_coupling_size_MHz": 118, "highest_NQR_line_MHz": 61.0}, "Zn": {"Vzz_1e21_V_per_m2": 3.3, "asymmetry": 0.57, "isotope": "67Zn", "quadrupole_coupling_size_MHz": 9.72, "highest_NQR_line_MHz": 2.76}}}, "ground_state": {"method": "r²SCAN", "program": "dft", "energy_above_hull_meV_per_atom": 0, "magnetic_order": "none"}, "notes_on_the_results": {"notes": ["At Au1, a coarser mesh of k-points changes the gradient by 5%.", "At Au2, a coarser mesh of k-points changes the gradient by 9%.", "By Löwdin's projections in the DFT code, Au1's d orbitals hold 9.79 electrons, and dxy + dx²−y² − (dxz + dyz)/2 − dz² is 0.00, with z along the axis of Vzz; Au2's d orbitals hold 9.77 electrons, and dxy + dx²−y² − (dxz + dyz)/2 − dz² is +0.02, with z along the axis of Vzz. These counts move charge from anions to cations, so they compare only between sites with like neighbours, and to about 0.03 electron. A positive imbalance makes Vzz more positive, but uneven p orbitals, which aren't counted, often outweigh it.", "The gradient at Au1 and Au2 is less sure than the known error says. Those of linear gold(I) were 11 to 38% too small, and those of square-planar gold(III) up to 1.9 mm/s off, most of all where the measured one is near zero.", "At Ca and Zn, a coarser mesh of k-points may change the gradient by up to a quarter, or by 0.04 × 10²¹ V/m² where it is small."]}, "run_times": {"this_property": ["r²SCAN single point with electric field gradients (13 atoms, 864 k-points): 54 s on 4 vCPUs (Intel Xeon).", "r²SCAN single point with electric field gradients on a coarser k-mesh as a check (13 atoms, 384 k-points): 34 s on 4 vCPUs (Intel Xeon).", "r²SCAN single point (13 atoms, 384 k-points): 35 s on 4 vCPUs (AMD EPYC).", "Together these used 8.2 vCPU-minutes."]}}